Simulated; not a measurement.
{"formula": "Co2As", "space_group": "Fm-3m", "property": "relaxed structure and formation energy", "method": {"name": "r²SCAN", "program": "dft", "known_error": "On compounds other than oxides and halides in our tests, it missed measured formation enthalpies by 0.06 eV per atom and volumes by 1.6% on average. Its competing phases and elements may have used any of our builds. Put on one zero, their energies agreed within 0.13 meV per atom in nine of ten, but about one magnetic run in fifty ended in another state."}, "notes": ["A learned potential took the relaxation's first steps, and DFT finished it. No distortion of lower symmetry was looked for, except any that an order of spins or orbitals brings, so the crystal may be unstable against one.", "The hull is built from a list of measured and predicted phases of these elements, in the same method. Most of those were relaxed by a learned potential and then loosely by DFT, which in a few left the potential's cell as it was.", "In our tests the cohesive energies of 22 transition metals missed by 0.4 eV per atom on average, and a compound carries its elements' errors in proportion.", "The states at the Fermi level are averaged over about 0.1 eV.", "r²SCAN puts the magnetic metals Cr, Fe and Co too low in energy beside many of their compounds, so one that has been made can seem unstable, most of all where that element is among its competing phases. In our tests, the formation energies of CoSb, Co₂P, Zr₂Co, HfCo₂, FeGe, FeSi and Cr₃Si lay about 0.1 to 0.2 eV per atom above measured ones, but those of Pt's alloys with Cr or Fe (CrPt₃, FePt, FePt₃ and Fe₃Pt) lay about as far below."], "caution": "Some of these results are doubtful; see the notes after them.", "structure": {"cell": {"a": 5.328}, "sites": [["Co", "8c", 0.25, 0.25, 0.25], ["As", "4a", 0, 0, 0]], "relaxed_in": "r²SCAN", "before_relaxation": {"source": "a calculated one from the Alexandria database", "space_group": "Fm-3m", "cell": {"a": 5.388}, "sites": [["Co", "8c", 0.25, 0.25, 0.25], ["As", "4a", 0, 0, 0]]}}, "values": {"formation_energy_eV_per_atom": 0.017, "energy_above_hull_meV_per_atom": 156, "cohesive_energy_eV_per_atom": 4.09, "band_gap_eV": 0.0, "states_at_fermi_level_per_eV_per_atom": 0.51, "unenhanced_sommerfeld_coefficient_mJ_per_K2_per_mol_of_atoms": 1.2, "density_g_per_cm3": 8.47, "volume_Å3_per_atom": 12.6, "magnetic_order": "none", "dimensions_of_bonding": 3, "is_polar": false, "nearest_neighbours_Å": {"Co–As": 2.31}, "neighbours": {"Co": "4 As at 2.31 Å and 6 Co at 2.66 Å [CoAs₄ tetrahedron]", "As": "8 Co at 2.31 Å [AsCo₈ cube]"}, "lowest_mixture_of_other_formulas": [{"formula": "CoAs2", "space_group": "P2_1/c", "share_of_atoms": 0.5, "formation_energy_eV_per_atom": -0.277, "structure_is_from": "the Materials Project"}, {"formula": "Co", "share_of_atoms": 0.5}], "energy_above_that_mixture_meV_per_atom": 156}, "measured": ["Measured on Co2As (phase not stated): density 8.28 g/cm³.", "Measured on Co2As (phase not stated): formation enthalpy -39.7 kJ/mol (298.15 K).", "Measured on Co2As (phase not stated): formation enthalpy -0.195 eV/atom (298 K).", "Measured on Co2As (P-62m): volume 12.40 Å³/atom (diffraction)."], "notes_on_the_results": {"notes": ["Through its 4 As, Co shares edges with 6 Co, and corners with 16 Co (Co–As–Co 109 to 180°).", "The formation energy is relative to ferromagnetic fcc Co (lower in r²SCAN than its usual form) and black As (not its usual form).", "Another structure of this formula, one built by analogy with a form of Co₂P, in space group Pnma, lies 28 meV per atom below the crystal. That structure has a formation energy of −0.011 eV per atom and 12.1 Å³ per atom, and is listed with 12 atoms in its primitive cell. On its own mesh of k-points, that structure's gap is zero in r²SCAN (a full calculation may find another magnetic order, and a gap that differs by about 1 eV).", "Another structure of this formula, a measured one (COD 1008517) in space group P-62m, lies 23 meV per atom below the crystal.", "The relaxed crystal is itself among the listed phases, one built by analogy with a form of Rh₂As.", "No lower state came from starting with parallel or opposed spins. The first, coarse run had moments, which died in the relaxation."]}, "run_times": {"relaxation_and_ground_state": ["The learned potential PET-OMat, first guess at the structure, which DFT may not use (3 atoms): 7 s on 4 vCPUs (AMD EPYC).", "r²SCAN single point, 9 runs: from 6 s (3 atoms, 1,024 k-points, light settings) to 13 s (6 atoms, 512 k-points, spin-polarised, light settings) on 4 vCPUs (Intel Xeon), summing to 92 s.", "r²SCAN relaxation, 3 runs (3 atoms): from 7 s (1,024 k-points, spin-polarised, 4 steps) to 10 s (1,024 k-points, spin-polarised, 5 steps) on 4 vCPUs, summing to 26 s.", "r²SCAN single point with band energies (3 atoms, 11×11×11 k-mesh, bands at 177 k-points): 8 s on 4 vCPUs (Intel Xeon).", "Together these used 8.9 vCPU-minutes."]}}